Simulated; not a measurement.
{"formula": "Ti2V4Al3", "space_group": "C2/m", "property": "relaxed structure and formation energy", "method": {"name": "r²SCAN", "program": "dft", "known_error": "On magnetic metals in our tests, it missed measured formation enthalpies by 0.08 eV per atom and volumes by 2% on average. Its competing phases and elements may have used any of our builds. Put on one zero, their energies agreed within 0.13 meV per atom in nine of ten, but about one magnetic run in fifty ended in another state."}, "notes": ["A learned potential took the relaxation's first steps, and DFT finished it. No distortion of lower symmetry was looked for, except any that an order of spins or orbitals brings, so the crystal may be unstable against one.", "The hull is built from a list of measured and predicted phases of these elements, in the same method. Most of those were relaxed by a learned potential and then loosely by DFT, which in a few left the potential's cell as it was.", "In our tests the cohesive energies of 22 transition metals missed by 0.4 eV per atom on average, and a compound carries its elements' errors in proportion.", "The states at the Fermi level are averaged over about 0.1 eV.", "A label such as V1 counts that element's sites, in the structure's order.", "The formation energy is relative to ω-Ti (lower in r²SCAN than its usual form), bcc V and fcc Al.", "Our list of phases has no other structure of this formula, so none was compared.", "r²SCAN can give a metal moments that are too large, or that the real one lacks, and can choose the wrong order.", "r²SCAN's large moments on V made several metals' volumes over 5% too large in our tests."], "caution": "Some of these results are doubtful; see the notes after them.", "structure": {"cell": {"a": 9.295, "b": 4.348, "c": 8.067, "beta": 122.84}, "sites": [["Ti", "4i", 0.3254, 0, 0.7771], ["V", "4i", -0.0002, 0, 0.6622], ["V", "4i", 0.3417, 0, 0.1148], ["Al", "2a", 0, 0, 0], ["Al", "4i", 0.3428, 0, 0.4501]], "relaxed_in": "r²SCAN", "before_relaxation": {"source": "a calculated one from the Alexandria database", "space_group": "C2/m", "cell": {"a": 9.389, "b": 3.531, "c": 8.68, "beta": 111.1}, "sites": [["Ti", "4i", 0.3349, 0, 0.7765], ["V", "4i", 0.0043, 0, 0.678], ["V", "4i", 0.3296, 0, 0.1123], ["Al", "2a", 0, 0, 0], ["Al", "4i", 0.3423, 0, 0.4481]]}}, "values": {"formation_energy_eV_per_atom": -0.245, "energy_above_hull_meV_per_atom": 90, "cohesive_energy_eV_per_atom": 4.56, "band_gap_eV": 0.0, "states_at_fermi_level_per_eV_per_atom": 0.65, "unenhanced_sommerfeld_coefficient_mJ_per_K2_per_mol_of_atoms": 1.52, "density_g_per_cm3": 4.61, "volume_Å3_per_atom": 15.22, "magnetic_order": "antiferromagnetic", "kind_of_order_is_decided_in_this_method": true, "net_moment_μB_per_formula_unit": 0.0, "dimensions_of_bonding": 3, "is_polar": false, "nearest_neighbours_Å": {"Al–Al": 2.58, "V–V": 2.62, "Ti–V": 2.64, "V–Al": 2.66}, "neighbours": {"Ti": "8 V (3 at 2.64 to 2.72 and 5 at 3.06 to 3.17 Å), 5 Al (2 at 2.72 and 3 at 2.73 Å) and 1 Ti at 3.29 Å", "V1": "4 V (1 at 2.62, 2 at 2.69 and 1 at 3.29 Å), 4 Ti (1 at 2.64, 2 at 3.14 and 1 at 3.17 Å) and 6 Al at 2.66 to 3.02 Å", "V2": "4 Ti (1 at 2.64, 1 at 2.72 and 2 at 3.06 Å), 5 V (2 at 2.69, 2 at 2.76 and 1 at 3.29 Å) and 5 Al at 2.70 to 3.12 Å", "Al1": "8 V (2 at 2.72, 2 at 2.79 and 4 at 3.04 Å) and 4 Ti at 2.73 Å", "Al2": "3 Al (1 at 2.58 and 2 at 3.14 Å), 7 V at 2.66 to 3.12 Å and 3 Ti (2 at 2.72 and 1 at 2.73 Å)"}, "lowest_mixture_of_other_formulas": [{"formula": "V3Al", "space_group": "Fm-3m", "share_of_atoms": 0.593, "formation_energy_eV_per_atom": -0.278, "structure_is_from": "our own calculations"}, {"formula": "TiAl", "space_group": "P4/mmm", "share_of_atoms": 0.333, "formation_energy_eV_per_atom": -0.444, "structure_is_from": "the Materials Project"}, {"formula": "Ti3Al", "space_group": "P6_3/mmc", "share_of_atoms": 0.074, "formation_energy_eV_per_atom": -0.296, "structure_is_from": "the Materials Project"}], "energy_above_that_mixture_meV_per_atom": 90}, "notes_on_the_results": {"notes": ["The crystal's relaxation moved far from the starting structure."]}, "run_times": {"relaxation_and_ground_state": ["The learned potential PET-OMat, first guess at the structure, which DFT may not use (9 atoms): 13 s on 4 vCPUs (AMD EPYC).", "r²SCAN single point, 12 runs: from 11 s (9 atoms, 72 k-points, spin-polarised) to 66 s (18 atoms, 40 k-points, spin-polarised) on 4 vCPUs (Intel Xeon), summing to 5.9 min.", "r²SCAN single point, 24 runs (spin-polarised): from 7 s (9 atoms, 288 k-points, light settings) to 45 s (18 atoms, 150 k-points, light settings) on 16 vCPUs (Intel Xeon), summing to 9.1 min.", "r²SCAN relaxation, 6 runs (spin-polarised): from 17 s (9 atoms, 288 k-points, 2 steps) to 58 s (18 atoms, 144 k-points, 11 steps) on 16 vCPUs (Intel Xeon), summing to 3.6 min.", "r²SCAN relaxation, 2 runs (spin-polarised, 8 steps): 1.7 min (9 atoms, 288 k-points) and 5.1 min (18 atoms, 144 k-points) on 16 vCPUs (Intel Xeon).", "r²SCAN single point with band energies (18 atoms, 324 k-points, bands at 236 k-points, spin-polarised): 71 s on 16 vCPUs (Intel Xeon).", "Together these used 5.9 vCPU-hours."]}}